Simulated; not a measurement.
{"formula": "In2GaF5", "space_group": "C2/c", "property": "one free layer's structure and bands, and the energy to peel it off the crystal", "method": {"name": "r²SCAN+rVV10, with HSE06 for the gap that is marked so", "program": "dft", "known_error": "In our tests its exfoliation energies lay within the wide scatter of measurements for three crystals and 35% under the one measurement for a fourth, the gaps of 11 monolayers were on average a fifth narrower than tunnelling spectra give on a substrate (which itself narrows them), and the ionisation energies of three dichalcogenides were within 0.15 eV of the usual values on a substrate, so that with the narrow gaps their affinities came out 0.4 to 0.6 eV too large, while wide-gap BN's ionisation energy was 1.5 eV too small. Those tests were all without HSE06."}, "notes": ["X lies along the layer's a, and Y along its b.", "The layer's values leave out spin–orbit coupling.", "The layer was relaxed with about 14 Å of vacuum between its images, keeping its symmetry, and wasn't tested for distortions or unstable vibrations. Its cell is converged to about 0.3% by its stress, with any steps made between relaxations in fixed cells.", "The space group and the ground state are the bulk crystal's, as are the sizes of the errors in the later notes, though their warnings about the method hold for the layer too.", "The remaining notes are on the crystal's structure and ground state.", "The gap of a halide in r²SCAN+rVV10 is typically 25 to 35% too narrow, by our tests."], "caution": "Some of these results are doubtful; see the notes after them.", "structure": {"free_layer": {"layer_group_in_its_standard_setting": "p2/b11", "cell": {"a": 4.96, "b": 7.252, "gamma": 90.0}, "columns": ["element", "x", "y", "height_Å"], "atoms": [["In", 0.0426, 0.7029, -2.333], ["In", 0.9574, 0.2029, -2.333], ["In", 0.0426, 0.7971, 2.333], ["In", 0.9574, 0.2971, 2.333], ["Ga", 0.5, 0.0, 0.0], ["Ga", 0.5, 0.5, 0.0], ["F", 0.3425, 0.0472, -1.646], ["F", 0.6575, 0.5472, -1.646], ["F", 0.1889, 0.4221, -0.91], ["F", 0.8111, 0.9221, -0.91], ["F", 0.3438, 0.75, 0.0], ["F", 0.6562, 0.25, 0.0], ["F", 0.1889, 0.0779, 0.91], ["F", 0.8111, 0.5779, 0.91], ["F", 0.3425, 0.4528, 1.646], ["F", 0.6575, 0.9528, 1.646]], "relaxed_in": "r²SCAN+rVV10"}, "bulk_crystal": {"cell": {"a": 17.785, "b": 4.967, "c": 7.229, "beta": 123.61}, "sites": [["In", "8f", 0.1591, 0.5361, 0.5122], ["Ga", "4a", 0, 0, 0], ["F", "4e", 0, 0.8447, 0.25], ["F", "8f", 0.062, 0.3107, 0.1622], ["F", "8f", 0.111, 0.1574, 0.6039]], "relaxed_in": "r²SCAN+rVV10", "starting_structure": "a calculated one from the Alexandria database"}}, "values": {"exfoliation_energy_meV_per_Å2": 16.3, "exfoliation_energy_meV_per_atom": 37, "exfoliation_energy_from_a_better_stacking_meV_per_Å2": 20.3, "layer_band_gap_eV": 3.39, "layer_gap_is_direct": true, "layer_valence_top_at": "X", "layer_conduction_bottom_at": "X", "layer_band_gap_hse06_eV": 3.83, "layer_ionisation_energy_eV": 5.69, "layer_electron_affinity_eV": 2.3, "layer_magnetic_order": "none", "layer_thickness_between_outermost_nuclei_Å": 4.67, "layer_strain_when_freed_percent": {"least": -0.1, "greatest": 0.3}, "layer_spacing_in_the_crystal_Å": 7.41, "shortest_contact_between_layers_Å": 3.5}, "ground_state": {"method": "r²SCAN+rVV10", "program": "dft", "energy_above_hull_meV_per_atom": 35, "magnetic_order": "none"}, "notes_on_the_results": {"notes": ["By an estimate from runs of rigid layers, the crystal would gain 4.0 meV/Å² by sliding its layers to another stacking.", "Where the edges lie is less sure than the gap, since other valleys may come close.", "In HSE06, by the DFT code, at the same positions and without spin–orbit coupling, the layer's gap is 3.83 eV, direct or nearly so. The crystal's gap in HSE06 is 2.91 eV.", "The shortest contact between the crystal's layers is In–F, which may be partly a chemical bond, unlike those in the van der Waals crystals of our tests.", "The remaining notes are on the crystal's structure and ground state.", "The crystal's relaxation moved far from the starting structure."]}, "run_times": {"this_property": ["r²SCAN+rVV10 single point, 8 runs (16 atoms): from 16 s (20 k-points, cell with vacuum) to 27 s (80 k-points) on 4 vCPUs (AMD EPYC), summing to 2.5 min.", "r²SCAN+rVV10 single point (16 atoms, 80 k-points): 10 s on 16 vCPUs (AMD EPYC).", "r²SCAN+rVV10 relaxation in a fixed cell, 4 runs (16 atoms, 20 k-points, cell with vacuum): from 10 s (5 steps) to 12 s (3 steps) on 16 vCPUs (AMD EPYC), summing to 43 s.", "r²SCAN+rVV10 single point with band energies, 2 runs (16 atoms, 20 k-points, cell with vacuum): 12 s (bands at 32 k-points) and 15 s (bands at 47 k-points) on 16 vCPUs (AMD EPYC).", "HSE06 single point with band energies (16 atoms, 12 k-points, bands at 1 k-point, cell with vacuum): 18 s on 32 vCPUs (AMD EPYC).", "HSE06 single point with band energies (16 atoms, 50 k-points, bands at 4 k-points): 37 s on 16 vCPUs (AMD EPYC).", "Together these used 51 vCPU-minutes."]}}